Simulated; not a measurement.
{"formula": "CmIrH6", "space_group": "R-3m", "property": "electric field gradients and quadrupole couplings", "method": {"name": "r²SCAN", "program": "dft", "known_error": "These runs use the DFT code's usual PAW data, as the ground state did."}, "notes": ["The gradients are for atoms at rest. Vzz is the tensor's principal value of largest size. A coupling is the size of eQVzz/h, for the isotope's tabulated quadrupole moment Q (Stone, IAEA, INDC(NDS)-0833, 2021).", "Spin–orbit coupling is left out, which can move the gradients at and beside Cm and Ir. In our tests it moved some heavy elements' by next to nothing, and Bi's in Bi₂Se₃ by over half.", "The gradients are those of the magnetic state, whose order, uneven filling of the orbitals or slight distortion can give a site a gradient or an asymmetry that the structure's symmetry forbids. Where it makes a site's atoms differ, the largest is given. An NQR line leaves out the hyperfine field of that order, which would split it.", "Our tests had no ²H.", "The remaining notes are on the crystal's structure and ground state.", "Nearly all the compounds of Cm from which the hull is built are copies of like elements' compounds, so a missing competing phase is likelier than usual.", "The gap in r²SCAN is typically 20 to 30% too narrow, by our tests.", "With spin–orbit coupling a gap in r²SCAN is usually too narrow, so it needn't be nearer the real one than the gap without.", "r²SCAN can choose the wrong magnetic order, or give one to a crystal that really has none."], "values": {"sites": {"Cm": {"Vzz_1e21_V_per_m2": null}, "Ir": {"Vzz_1e21_V_per_m2": -1.34, "asymmetry": 0.01, "Vzz_axis": "along c", "isotope": "191Ir", "quadrupole_coupling_size_MHz": 26.5, "highest_NQR_line_MHz": 13.2}, "H": {"Vzz_1e21_V_per_m2": 1.21, "asymmetry": 0.27, "isotope": "2H", "quadrupole_coupling_size_MHz": 0.084, "highest_NQR_line_MHz": 0.068}}}, "structure": {"cell": {"a": 4.536, "c": 11.808}, "sites": [["Cm", "3a", 0, 0, 0], ["Ir", "3b", 0, 0, 0.5], ["H", "18h", 0.1585, 0.8415, 0.244]], "relaxed_in": "r²SCAN", "starting_structure": "a guess, made by putting other elements into another crystal's structure, with its cell estimated from like compounds, by learned potentials and a fit to DFT's volumes"}, "ground_state": {"method": "r²SCAN", "program": "dft", "energy_above_hull_meV_per_atom": 0, "magnetic_order": "antiferromagnetic"}, "notes_on_the_results": {"notes": ["In 10²¹ V/m², Vzz comes out as +12.5 (asymmetry 0.00) at Cm. That isn't given as a value, since the f shell may be partly filled, and this calculation can't be relied on for which of its orbitals are filled.", "By Löwdin's projections in the DFT code, Ir's d orbitals hold 7.96 electrons, and dxy + dx²−y² − (dxz + dyz)/2 − dz² is −0.03, with z along the axis of Vzz. These counts move charge from anions to cations, so they compare only between sites with like neighbours, and to about 0.03 electron. A positive imbalance makes Vzz more positive, but uneven p orbitals, which aren't counted, often outweigh it.", "The gradient at Ir is less sure than the known error says."]}, "run_times": {"this_property": ["r²SCAN single point with electric field gradients (16 atoms, 256 k-points, spin-polarised): 31 s on 4 vCPUs (Intel Xeon).", "r²SCAN single point (16 atoms, 256 k-points, spin-polarised): 15 s on 16 vCPUs (Intel Xeon).", "Together these used 6.1 vCPU-minutes."]}}